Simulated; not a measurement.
{"material": "Pbcn W₂C(010) on Pm-3m PrCd(111)", "family": "joints between two conductors", "design": {"substrate": "PrCd", "film": "W2C", "fit": 1}, "method": "One abrupt interface between two stoichiometric slabs in vacuum, at 0 K, with the film strained to the substrate. Indices are on the axes of each space group's standard setting. Each crystal was relaxed beforehand in r²SCAN+rVV10 in VASP. The learned potential PET-MAD ranked its faces and endings, and with D3 chose the arrangement, and but for magnetic metals and some other magnets set the film's thinning and inner displacements and each slab's far face, which DFT holds as they are. r²SCAN+rVV10 in our DFT code (PAW, 480 eV, dipole correction) relaxed up to 6 Å on each side of the interface, and the same atoms of each slab alone, for up to three pairs of endings. The values are those of the pair whose joined cell has the lowest energy in that DFT, once their unlike far faces are allowed for. The joined cells have the same atoms, and what one far face costs more than another is taken from single points of the same method, on slabs as wide as one repeat of the ending, which have those far faces, as the potential relaxed them, under the same top. A pair whose interface has other shares of the elements can't be compared in that way. It is placed by its work of separation less the cost of its two cuts, which is the potential's with the bare slabs' gain in DFT taken off, against a pair that differs from it in nothing else, and where two do, against the one that puts it further forward.", "check_against_measurements": {"summary": "The works were compared with published values for 30 pairs. The 6 pairs of solid elements, whose values rest on estimated surface energies, were 0.27 J/m² off (root mean square), but the 24 of a metal on a carbide, nitride or boride, mostly measured as liquid drops and then raised by 28% (the median by which the solid metals' calculated surface energies exceed their liquids' measured surface tensions), were 1.3 J/m² too high on average, and their differences hardly beat predicting none (1.15 against 1.26 J/m²). The work functions of 41 faces, nearly all of elements, were 0.31 eV off, and 0.11 eV too low on average. Works between other compounds, and the distance, are unchecked. About a fifth of the library was added after this comparison: most of its magnets, ordered alloys and semimetals, every crystal of over 24 atoms, and those with Pr, Nd or a noble gas.", "properties": {"work of separation": {"bar": "missed, with an error in a change of 1.18 J/m², against a bar of 0.45 and 1.44 for predicting no change", "least_change_taken_as_resolved": "1.45 J/m²"}, "contact potential": {"bar": "missed, with an error in a change of 0.41 eV, against a bar of 0.30 and 0.82 for predicting no change", "least_change_taken_as_resolved": "0.45 eV"}}}, "warnings": ["The 4f electrons of Pr are held in the core, as for a trivalent atom, by pslibrary's PAW files with an added f projector that was set by agreement with VASP.", "Nothing tests how far the two crystals would react in time, or whether this interface could be grown. Other faces, endings or oxygen contents can give very different values."], "caution": "Some of these results are doubtful; see the notes after them.", "substrate": {"formula": "PrCd", "space_group": "Pm-3m", "lattice_lengths_A": [3.85, 3.85, 3.85], "face": "(111)", "cells_in_the_ending": 1, "outer_planes_before_relaxing": "Pr, Cd at 1.1 Å, Pr at 2.2 Å", "on_the_relaxed_bare_face": "each element's outermost atom lies at a depth of 0.0 Å for Pr and 1.0 Å for Cd", "bare_work_function_eV": 2.52}, "film": {"formula": "W2C", "space_group": "Pbcn", "lattice_lengths_A": [4.705, 6.063, 5.194], "face": "(010)", "cells_in_the_ending": 1, "outer_planes_before_relaxing": "W₂C, W₂C at 1.5 Å", "on_the_relaxed_bare_face": "each element's outermost atom lies at a depth of 0.0 Å for C and 0.3 Å for W", "note": "The lattice lengths are the unstrained crystal's, and the bare levels the strained film's.", "bare_work_function_eV": 4.39}, "fit": "2 cells of W₂C(010) on 2 of PrCd(111), with [001] along [10-1], in 51.3 Å² and 72 atoms; the film is strained by +4.8% and +0.2% in the plane and −2.2% along its normal", "values": {"work_of_separation_J_per_m2": 3.42, "shortest_distance_across_A": 2.55, "contact_potential_eV": 1.87}, "standard_errors": {}, "definitions": {"work_of_separation_J_per_m2": "The energy to part the interface into two relaxed slabs, with the film still strained.", "shortest_distance_across_A": "The shortest distance between an atom of the substrate and one of the film.", "contact_potential_eV": "The film's work function less the substrate's, on the bare faces that join."}, "search": ["the learned potential PET-MAD, with D3's dispersion, relaxed 32 placings of 4 pairs of endings, and has a work of separation of 3.44 J/m² for this one", "PrCd ends, before relaxing and in one cell of its face, in Pr, Cd at 1.1 Å, Pr at 2.2 Å", "W₂C ends, before relaxing and in one cell of its face, in W₂C, W₂C at 1.5 Å", "the potential has no spin, and was given La in place of Pr"], "other_endings": ["in the same DFT with W₂C ending in W₂C, W₂C at 1.6 Å, which ranks 0.16 J/m² behind: contact potential +2.18 eV and work of separation 3.55 J/m², with a bare work function of 4.70 eV for W₂C and C–Pr nearest across (its joined cell's furthest atom, of Pr, moved 1.53 Å; less sure, for a rearranged joined cell)", "in the same DFT with PrCd ending in Cd, Pr at 1.1 Å, Cd at 2.2 Å, which ranks 0.17 J/m² behind: contact potential +0.64 eV and work of separation 3.26 J/m², with a bare work function of 3.75 eV for PrCd and C–Pr nearest across (its joined cell's furthest atom, of Cd, moved 1.63 Å; less sure, for a rearranged joined cell)"], "bonding": "shortest distance across 2.55 Å (C–Pr, the film's atom first); contacts within 1.17 times their covalent radii and 0.7 Å of both atoms' shortest: C–Pr 5.8 per nm² at 2.55–2.59 Å, W–Cd 9.7 per nm² at 2.92–3.52 Å, W–Pr 7.8 per nm² at 2.97–3.26 Å", "structure": {"cell_A": [[5.444, 0.0, 0.0], [0.0, 9.43, 0.0], [0.0, 0.0, 38.4]], "symbols": "Cd Pr Cd Pr Cd Pr Cd Pr Cd Pr Cd Pr Cd Pr Cd Pr Cd Pr Cd Pr Cd Pr Cd Pr W W C C W W W W C C W W W W C C W W W W C C W W W W C C W W W W C C W W W W C C W W W W C C W W", "substrate_atoms": 24, "positions_from_the_learned_potential_A": [[5.44, 3.13, 7.13], [2.72, 1.56, 7.97], [5.43, 9.42, 8.9], [5.44, 3.14, 10.29], [2.72, 1.57, 11.32], [0.0, 0.0, 12.51], [0.0, 3.14, 13.62], [2.73, 1.56, 14.57], [0.01, 9.4, 15.72], [0.1, 3.07, 16.92], [2.99, 0.79, 17.47], [0.26, 0.37, 18.9], [2.72, 7.85, 7.13], [5.44, 6.28, 7.97], [2.71, 4.71, 8.9], [2.72, 7.85, 10.29], [5.44, 6.29, 11.32], [2.72, 4.71, 12.51], [2.72, 7.86, 13.62], [0.01, 6.32, 15.14], [2.76, 4.74, 15.82], [2.61, 7.31, 18.61], [5.23, 5.52, 18.93], [2.46, 3.43, 18.98], [0.44, 5.31, 30.97], [2.66, 2.87, 30.97], [4.27, 4.09, 31.27], [1.55, 4.09, 29.77], [5.22, 2.79, 29.81], [3.32, 5.38, 29.8], [2.45, 2.96, 28.2], [0.64, 5.21, 28.2], [4.27, 1.73, 28.23], [1.54, 1.73, 26.77], [3.34, 5.23, 26.79], [5.19, 2.95, 26.79], [0.62, 5.31, 25.24], [2.47, 2.86, 25.24], [4.27, 4.08, 25.27], [1.53, 4.08, 23.81], [5.17, 2.83, 23.84], [3.34, 5.34, 23.89], [2.45, 2.94, 22.29], [0.63, 5.16, 22.23], [4.23, 1.71, 22.24], [1.48, 1.76, 20.74], [3.3, 5.24, 21.13], [5.23, 2.98, 20.97], [0.44, 0.59, 30.97], [2.66, 7.58, 30.97], [4.27, 8.8, 31.27], [1.55, 8.8, 29.77], [5.22, 7.5, 29.81], [3.32, 0.67, 29.8], [2.45, 7.68, 28.2], [0.64, 0.5, 28.2], [4.27, 6.44, 28.23], [1.54, 6.45, 26.77], [3.34, 0.51, 26.79], [5.19, 7.67, 26.79], [0.61, 0.61, 25.23], [2.47, 7.58, 25.24], [4.27, 8.81, 25.28], [1.55, 8.81, 23.78], [5.22, 7.58, 23.88], [3.34, 0.6, 23.84], [2.5, 7.74, 22.21], [0.57, 0.49, 22.25], [4.31, 6.49, 22.35], [1.58, 6.36, 20.75], [3.15, 0.51, 20.92], [5.37, 7.63, 20.99]], "relaxed_positions_A": [[5.44, 3.13, 7.13], [2.72, 1.56, 7.97], [5.43, 9.42, 8.9], [5.44, 3.14, 10.29], [2.72, 1.57, 11.32], [0.0, 0.0, 12.51], [0.0, 3.14, 13.62], [2.72, 1.53, 14.59], [0.03, 9.45, 15.71], [-0.0, 3.18, 16.75], [2.99, 0.64, 17.45], [0.27, 0.42, 18.94], [2.72, 7.85, 7.13], [5.44, 6.28, 7.97], [2.71, 4.71, 8.9], [2.72, 7.85, 10.29], [5.44, 6.29, 11.32], [2.72, 4.71, 12.51], [2.72, 7.86, 13.62], [0.0, 6.36, 15.06], [2.73, 4.76, 15.75], [2.69, 7.16, 18.63], [5.3, 5.36, 19.06], [2.56, 3.32, 18.98], [0.43, 5.3, 31.04], [2.65, 2.86, 31.04], [4.26, 4.08, 31.34], [1.54, 4.09, 29.84], [5.21, 2.78, 29.88], [3.31, 5.38, 29.87], [2.44, 2.96, 28.27], [0.63, 5.21, 28.27], [4.26, 1.73, 28.3], [1.53, 1.73, 26.84], [3.33, 5.22, 26.86], [5.18, 2.95, 26.86], [0.61, 5.3, 25.3], [2.46, 2.86, 25.29], [4.26, 4.08, 25.31], [1.52, 4.08, 23.84], [5.16, 2.82, 23.88], [3.32, 5.35, 23.94], [2.42, 2.94, 22.31], [0.63, 5.18, 22.27], [4.22, 1.69, 22.27], [1.49, 1.76, 20.74], [3.27, 5.22, 21.15], [5.23, 2.96, 21.03], [0.43, 0.59, 31.04], [2.65, 7.58, 31.04], [4.26, 8.8, 31.34], [1.54, 8.8, 29.84], [5.21, 7.5, 29.88], [3.31, 0.67, 29.87], [2.44, 7.67, 28.27], [0.63, 0.5, 28.27], [4.26, 6.44, 28.3], [1.53, 6.44, 26.84], [3.33, 0.51, 26.86], [5.18, 7.66, 26.86], [0.62, 0.6, 25.29], [2.46, 7.58, 25.3], [4.26, 8.8, 25.31], [1.54, 8.81, 23.83], [5.21, 7.56, 23.92], [3.34, 0.61, 23.89], [2.49, 7.74, 22.27], [0.6, 0.48, 22.28], [4.29, 6.48, 22.36], [1.57, 6.41, 20.8], [3.16, 0.5, 20.96], [5.36, 7.64, 21.04]], "largest_force_eV_per_A": 0.042}, "notes_on_the_results": {"warnings": ["The joined cell has rearranged, moving an atom of Pr in PrCd by 1.8 Å, and another search could end elsewhere.", "The pairs of endings don't all have the same shares of the elements at their interfaces. Between those that differ, the true order depends on the elements' chemical potentials, which the ranking leaves out.", "The comparison with measurements ranked the pairs of endings by their works of separation less the learned potential's costs of cutting their faces, and wasn't repeated with this ranking."]}, "run_times": ["structure search with the learned potential PET-MAD and D3 (72 atoms): 223 s on 16 vCPUs (AMD EPYC).", "r²SCAN+rVV10 relaxation of a slab in our DFT code, 7 runs (24 to 72 atoms): 65 to 436 s each on 16 vCPUs (Intel Xeon).", "r²SCAN+rVV10 single point of a slab in our DFT code, 7 runs (24 to 72 atoms): 42 to 238 s each on 16 vCPUs (AMD EPYC, Intel Xeon).", "r²SCAN+rVV10 single points of two or three slabs that differ in their far faces, for the ranking, in our DFT code (24 to 36 atoms): 87 s on 16 vCPUs (Intel Xeon)."]}